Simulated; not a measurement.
{"formula": "Cs2CdGe3S8", "space_group": "P2_12_12_1", "property": "a calculation that gave no result", "of": "the gap in a hybrid that is tuned to an exact condition in this crystal", "method": {"name": "an optimally tuned hybrid, starting from the crystal as relaxed in r²SCAN+rVV10", "program": "Our DFT code; Quantum ESPRESSO 7.5 and the patched development version 8.0dev_s227 for the tuning; Wannier90 4.0.3", "in_general": "It is a PBE-based variant of Wing et al.'s hybrid (arXiv:2012.03278). Exact exchange has a share 1/ε∞ at long range. At short range it is tuned until removing an electron from a valence Wannier function costs its level's depth. Elements beyond Ni bring spin–orbit coupling. On 16 simple solids' measured cells, ours missed measured gaps by 0.13 eV on average, 0.4 at worst, allowing for omitted zero-point motion. Quantum ESPRESSO gives the energies, Wannier90 the function, pydefect the images' term and our DFT code the bands. Our own scripts find the share and the function's level and spread, and take spin–orbit coupling and off-mesh edges from a simpler hybrid."}, "notes": ["Its times may leave out other runs that it had begun."], "structure": {"cell": {"a": 7.422, "b": 12.317, "c": 17.122}, "sites": [["Cs", "4a", 0.2314, 0.1901, 0.3485], ["Cs", "4a", 0.2466, 0.1273, 0.9469], ["Cd", "4a", 0.026, 1, 0.6527], ["Ge", "4a", 0.0258, 0.5291, 0.3455], ["Ge", "4a", 0.2339, 0.5503, 0.6762], ["Ge", "4a", 0.2398, 0.5582, 0.017], ["S", "4a", 0.0025, 0.1216, 0.7713], ["S", "4a", 0.0056, 0.4186, 0.2383], ["S", "4a", 0.0088, 0.1201, 0.5319], ["S", "4a", 0.0095, 0.4094, 0.4477], ["S", "4a", 0.2137, 0.1309, 0.1506], ["S", "4a", 0.2153, 0.3744, 0.6377], ["S", "4a", 0.2317, 0.382, 0.0539], ["S", "4a", 0.2369, 0.3696, 0.8428]], "relaxed_in": "r²SCAN+rVV10", "starting_structure": "a measured one from the Crystallography Open Database"}, "notes_on_the_results": {"notes": ["The electrons did not reach self-consistency in the tuning's supercell."]}, "run_times": {"this_calculation": ["Quantum ESPRESSO and Wannier90, range-separated hybrid ΔSCF removal energy of a Wannier function, from a neutral and a charged supercell, with its SCF unconverged (reduced cutoffs): 3.4 h on 32 vCPUs (Intel Xeon).", "Quantum ESPRESSO and Wannier90, range-separated hybrid ΔSCF removal energy of a Wannier function, from a neutral and a charged supercell, with its SCF unconverged (reduced cutoffs): 4.9 h on 16 vCPUs (Intel Xeon)."]}}